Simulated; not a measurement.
{"formula": "Bi2ZnTiO6", "space_group": "P4mm", "property": "spin–orbit splittings at the band edges", "method": {"name": "r²SCAN with spin–orbit coupling", "program": "dft", "known_error": "In our tests on 11 semiconductors with no atom heavier than tellurium, r²SCAN's split-off energies were typically 5% under the measured ones (in Carrier and Wei, arXiv:cond-mat/0403409), while its gaps are usually too narrow, and its spin splittings have had only one test against measurement (Sakano et al., arXiv:1205.3005)."}, "notes": ["The bands, and so the gap, were made self-consistent with spin–orbit coupling, with no atom moved.", "Coordinates of k are in the reciprocal axes of the conventional cell.", "The remaining notes are on the crystal's structure and ground state.", "The gap in r²SCAN is typically 20 to 30% too narrow, by our tests.", "With spin–orbit coupling a gap in r²SCAN is usually too narrow, so it needn't be nearer the real one than the gap without."], "values": {"r²SCAN_gap_without_the_coupling_eV": 1.93, "r²SCAN_gap_with_the_coupling_eV": 1.64, "valence_top_at": "near k = (0.5, 0.49, 0)", "conduction_bottom_at": "near k = (0.01, 0.01, 0.5)", "valence_spin_splitting_meV": 2, "valence_spin_splitting_coefficient_α_eV_Å": 0.09, "conduction_spin_splitting_meV": 13, "conduction_spin_splitting_coefficient_α_eV_Å": 0.38}, "structure": {"cell": {"a": 5.257, "c": 4.869}, "sites": [["Bi", "2c", 0.5, 0, 0], ["Zn", "1a", 0, 0, 0.4471], ["Ti", "1b", 0.5, 0.5, 0.4179], ["O", "1a", 0, 0, 0.8335], ["O", "1b", 0.5, 0.5, 0.7812], ["O", "4d", 0.257, 0.257, 0.2765]], "relaxed_in": "r²SCAN", "starting_structure": "a calculated one from the Alexandria database"}, "ground_state": {"method": "r²SCAN", "program": "dft", "energy_above_hull_meV_per_atom": 60, "magnetic_order": "none"}, "notes_on_the_results": {"notes": ["Without the coupling, neither edge is a threefold level that lies clear of the other bands, so no split-off energy is given.", "Spins at the valence edge: the band's two branches lie 1.7 meV apart. The edge lies 0.012 Å⁻¹ from M, where time reversal makes them meet, and under 1 meV higher than the band there. Near M they part by 2αk, with a linear coefficient α of 0.09 eV Å across [0 0 1] and next to nothing along it. The two branches carry next to no spin.", "Spins at the conduction edge: the band's two branches lie 13 meV apart. The edge lies 0.018 Å⁻¹ from Z, where time reversal makes them meet, and 3.6 meV lower than the band there. Near Z they part by 2αk, with a linear coefficient α of 0.38 eV Å across [0 0 1] and next to nothing along it. The spins circle round the point at right angles to k, in Rashba's pattern. Their component along any one axis makes up at most 50% of their squared length, with each direction of k weighted by its splitting squared. Rashba's pattern makes up 100% of the spins' squared length, with the same weights.", "The remaining notes are on the crystal's structure and ground state.", "Another structure of this formula, one from the Materials Project in space group Cm, lies 25 meV per atom below the crystal."]}, "run_times": {"this_property": ["r²SCAN+SOC single point with band energies (10 atoms, 72 k-points, with a search for the band edges over many further k-points): 30 s on 16 vCPUs (Intel Xeon)."]}}